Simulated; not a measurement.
{"formula": "CaAuIn", "space_group": "P6_3/mmc", "property": "optical response and colour of a metal", "method": {"name": "r²SCAN", "program": "dft", "known_error": "In our tests on 21 metals, its reflectance near 633 nm missed the measured one by 4 percentage points in the median, but by 19 to 28 in copper, TiN and AuAl₂, and in an earlier test by 38 in VN."}, "notes": ["The spectrum is that of independent particles, without local fields or spin–orbit coupling. The free electrons' damping isn't calculated, but taken as 0.1 eV. The transitions between bands are smeared by 0.1 eV, and their lifetimes, which would smooth peaks and dips, are left out.", "A reflectance is a flat surface's at normal incidence, and the colour is that of its mirror reflection in daylight. They and ε are means over polarisations. The film is free-standing and has that mean ε, and the sunlight is AM1.5G. The sphere is far smaller than the wavelength, and a value for a range is a mean over photon energy.", "r²SCAN puts the filled d bands of Au too high, so any transitions from them begin too low, in a true metal by some tenths of an eV.", "The lowest plasmon is taken as the first energy at which ε₁ rises through zero with an ε₂ under 2, or under 5 if that zero is sharp. The strongest peak of energy loss can lie far higher. Over 8 eV ε₁ often grazes zero, so the plasmon can be many eV wide, and another zero could have counted. Its energy hasn't been tested against measurement."], "values": {"unscreened_plasma_energy_of_free_electrons_eV": 5.57, "least_unscreened_plasma_energy_over_polarisations_eV": 5.1, "polarisation_of_plasmon_and_onset": "along c", "lowest_plasmon_eV": 10.39, "interband_onset_eV": null, "reflectance_percent": {"450 nm": 55, "550 nm": 59, "633 nm": 58, "650 nm": 63}, "permittivity_at_633_nm": {"ε1": -7.2, "ε2": 23}, "interband_ε2": {"0.5 eV": 20, "0.75 eV": 18, "1 eV": 16, "1.25 eV": 16, "1.5 eV": 13, "2 eV": 21, "3 eV": 7.8, "5 eV": 6.7}, "plasmonic_quality_−ε1/ε2_at_633_nm": 0.31, "colour_CIELAB": {"L*": 81, "a*": -2, "b*": 2, "C*": 3}, "sunlight_absorbed_by_an_opaque_piece_percent": 35, "daylight_through_a_10_nm_film_percent": 30, "width_of_hyperbolic_range_eV": 0.0, "absorption_of_a_small_sphere_in_water_um2_per_um3": {"400 to 700 nm": 29, "700 to 1350 nm": 5.7}, "mean_interband_ε2_from_800_to_2500_nm": 16}, "structure": {"cell": {"a": 4.819, "c": 7.066}, "sites": [["Ca", "2a", 0, 0, 0], ["Au", "2c", "1/3", "2/3", 0.25], ["In", "2d", "1/3", "2/3", 0.75]], "relaxed_in": "r²SCAN", "starting_structure": "a calculated one from the Open Quantum Materials Database"}, "ground_state": {"method": "r²SCAN", "program": "dft", "energy_above_hull_meV_per_atom": 43, "magnetic_order": "none"}, "notes_on_the_results": {"notes": ["The free electrons' plasma energy is 5.57 eV (5.1 across c and 6.4 along c). The plasmon is given for light polarised along c, where the crystal conducts best. That polarisation's ε₁ first rises through zero at 2.06 eV, but with an ε₂ of 3.8 that is too damped to count as a plasmon. With such a loss a zero counts only if its width is under a fifth of its energy, and this one's width is 0.93 eV. The lowest zero that is sharp, or has little loss, is the plasmon at 10.39 eV.", "Up to 8 eV, the mean ε₂ of the transitions between bands has local peaks of 24 at 1.9 eV and 9.0 at 4.3 eV. For light polarised along c, the ε₂ of the transitions between bands is already over 1 at 0.3 eV, the lowest energy that is looked at, so no onset is given. But it falls under 1 higher up. Counting only energies below 5 eV, it stays there longest from 1.25 eV, and that stretch ends at 1.88 eV. A clear window, in which it stays under 1 just above the plasmon, is looked for only where the plasmon lies under 5 eV.", "At 633 nm, by axis, ε is −10 + 34i across c and −1.4 + 2.3i along c. Depending on the polarisation, it reflects 67% across c and 39% along c, a contrast of 28 points.", "Between 0.5 and 5 eV, a small sphere of it in water absorbs with its most prominent peak at 1.87 eV, where its cross-section for each volume is 46 μm² per μm³ and ε is −3.5 + 1.6i for the polarisation that absorbs most. By 5 eV that cross-section has risen further, to 72. The sphere's plasmon needs ε₁ near −3.5 and a small ε₂.", "From 2.07 eV to 2.95 eV, ε₁ is negative for one polarisation and positive for another, and that is the widest of several such stretches. But to count as hyperbolic it has to be larger in size than ε₂ in both, and no such range is 0.05 eV wide. Within that stretch it comes nearest at 2.76 eV, where ε is −6.6 + 5.3i across c and 5.4 + 8.5i along c.", "The remaining notes are on the crystal's structure and ground state.", "The crystal lies 43 meV per atom above another structure of this formula, a measured one (COD 1510059) in space group Pnma."]}, "run_times": {"this_property": ["r²SCAN single point with independent-particle optics (6 atoms, 486 k-points, 95 bands, k·p interpolation between the k-points): 49 s on 4 vCPUs (Intel Xeon)."]}}